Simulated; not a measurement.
{"formula": "Ca2Ir2O7", "space_group": "Fd-3m", "property": "core-level shift in X-ray photoemission", "of": {"line": "O 1s", "reference": "IrO₂, in space group 136"}, "method": {"name": "r²SCAN without spin–orbit coupling, with a core electron lifted to the Fermi level on one atom in a supercell of 88 atoms, and the valence electrons relaxed (ΔSCF). Our own script subtracts the reference crystal's result", "program": "VASP 6.6.1", "known_error": "Our only tests on magnets were ten lines of Fe, Co, Ni, NiO, Co₃Sn₂S₂, CuBi₂O₄ and VN (to which r²SCAN gives moments), of which divalent Cu's lay 1.5 eV below the measured one, and the others from 0.7 below to 0.4 above, while in ionic oxides without moments most lines were about 1 eV too high."}, "notes": ["The spins were started in the crystal's ferromagnetic order. The reference, IrO₂, is calculated with no moments allowed, so any shift includes what the moments themselves do.", "The sites of O are numbered as the structure lists them, and a value without a site is the mean over its atoms.", "A positive shift is a higher binding energy than the reference's. The initial-state part is from the level's depth in the ground state, and the screening part is positive where the hole is screened less well than in the reference. Satellites, vibrations and surfaces are left out.", "The level's depth is from the crystal's own cell, and the screening part from two runs of the supercell with the same settings, with the hole and without. There the hole's atom is a species of its own, and the others may have softer PAW files.", "The reference was calculated at its measured structure.", "The remaining notes are on the crystal's structure and ground state.", "Without a U, r²SCAN can turn an insulating oxide or halide with moments into a metal.", "r²SCAN can give a metal moments that are too large, or that the real one lacks, and can choose the wrong order."], "caution": "Some of these results are doubtful; see the notes after them.", "structure": {"origin_choice": 2, "cell": {"a": 10.189}, "sites": [["Ca", "16c", 0, 0, 0], ["Ir", "16d", 0.5, 0.5, 0.5], ["O", "8a", 0.125, 0.125, 0.125], ["O", "48f", 0.4279, 0.125, 0.125]], "relaxed_in": "r²SCAN", "starting_structure": "a calculated one from the Alexandria database"}, "values": {"binding_energy_from_the_fermi_level_eV": 528.33, "binding_energy_shift_eV": -1.67, "initial_state_part_eV": -1.76, "screening_part_eV": 0.09, "binding_energy_from_the_fermi_level_by_site_eV": {"O1": 526.25, "O2": 528.68}, "binding_energy_shift_by_site_eV": {"O1": -3.75, "O2": -1.32}, "initial_state_part_by_site_eV": {"O1": -4.52, "O2": -1.3}, "screening_part_by_site_eV": {"O1": 0.77, "O2": -0.02}, "counted_from": "the Fermi level", "reference_counted_from": "the Fermi level"}, "ground_state": {"method": "r²SCAN", "program": "our DFT code", "energy_above_hull_meV_per_atom": 0, "magnetic_order": "ferromagnetic"}, "notes_on_the_results": {"notes": ["A magnetic oxide or halide that has no gap here may be a false metal, whose orbitals can rearrange throughout the supercell once the hole lowers the symmetry, and so make the hole too cheap. A cell of 22 atoms gives the same cost within 0.1 eV, which shows no sign of such a rearrangement. It doesn't tell whether the real crystal has a gap.", "The remaining notes are on the crystal's structure and ground state.", "The moments vanish in a run with spin–orbit coupling, so the magnetic order that is given may exist only without it."]}, "run_times": {"this_property": ["VASP, r²SCAN ground state with its core levels, 2 runs: 61 s (6 atoms, 1,408 k-points) and 16 min (22 atoms, 7×7×7 k-mesh, spin-polarised) on 16 vCPUs (AMD EPYC).", "VASP, r²SCAN ΔSCF core-level binding energy from a ground state and a core-hole run, 5 runs: from 6.1 min (22 atoms, 108 k-points, spin-polarised) to 40 min (88 atoms, 3×3×3 k-mesh, spin-polarised) on 16 vCPUs, summing to 1.8 h.", "Together these used 33 vCPU-hours.", "Its runs, timed or not, include those on its reference."]}}